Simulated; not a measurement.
{"formula": "YPdAu", "space_group": "I4mm", "property": "orbital make-up of the electronic states", "method": {"name": "r²SCAN, with Löwdin's projections of the states", "program": "our DFT code", "known_error": "In our tests on 61 crystals, our DFT code and VASP agreed within 0.05 eV on a centre and 1 point on a share nine times in ten, but another choice of orbitals often changes a share by 10 to 60% of itself, and typically moves a centre by 0.1 eV, or by 0.3 for an early metal's d and 0.7 for a metal's p."}, "notes": ["Our DFT code projects the states on free atoms' orbitals, made orthogonal by Löwdin's method, and our own script averages over energy, so counts and shares are approximate.", "A shell's centre is the mean energy of the middle 80% of its filled states, over all its element's atoms, and its marks are the means around their 10% and 90% points. Its count includes its share of the bonds, so a formally empty shell has one too.", "Energies are from the Fermi level, and states are counted down to −12 eV, or −17 for Y 4d. A shell may have gaps between its marks, so its centre is a mean and needn't be a level. Weight in a distant band can pull a mark far out, and the centre too.", "Densities of states are of both spins, and are converged to about 5%, except beside narrow peaks and in dips. Those at the Fermi level are averaged over about 0.1 eV, so beside a steep edge they take in its tail.", "The rest of the states lies in shells that aren't named, such as most elements' outer s, or in no orbital, as between the atoms. Most metals' empty p shells aren't projected on, so their neighbours' counts and shares take in part of that weight.", "The d shell of Y is wide enough to take in part of the neighbours' states, so its weight in the filled states and at the Fermi level can be too high.", "These states are calculated without spin–orbit coupling, which would split Au 5d."], "structure": {"cell": {"a": 3.66, "c": 8.965}, "sites": [["Y", "2a", 0, 0, 0], ["Pd", "2a", 0, 0, 0.3373], ["Au", "2a", 0, 0, 0.6686]], "relaxed_in": "r²SCAN", "starting_structure": "a calculated one from the Alexandria database"}, "values": {"filled_shells": {"Y 4d": {"electrons_per_atom": 2.1, "centre_eV": -2.56, "lower_mark_eV": -5.3, "upper_mark_eV": -0.3}, "Pd 4d": {"electrons_per_atom": 9.4, "centre_eV": -2.55, "lower_mark_eV": -4.2, "upper_mark_eV": -1.7}, "Au 5d": {"electrons_per_atom": 9.6, "centre_eV": -4.71, "lower_mark_eV": -5.3, "upper_mark_eV": -3.0}}, "states_at_the_fermi_level_per_eV_per_atom": 0.47, "mean_states_per_eV_per_atom_in_ranges_from_the_fermi_level": {"−1.5 to 0 eV": 0.42, "−0.3 to 0 eV": 0.41, "0 to 0.3 eV": 0.45, "0 to 1.5 eV": 0.35}, "shares_at_the_fermi_level_percent": {"Y 4d": 55, "Pd 4d": 8, "Au 5d": 2, "the rest": 35}, "states_at_the_fermi_level_per_eV_per_atom_of_its_element": {"Y 4d": 0.77, "Pd 4d": 0.11, "Au 5d": 0.032}}, "ground_state": {"method": "r²SCAN", "program": "our DFT code", "energy_above_hull_meV_per_atom": 39, "magnetic_order": "none"}, "notes_on_the_results": {"notes": ["Within 1.5 eV of the Fermi level the density of states, per eV and atom and averaged over about 0.1 eV, is highest (0.80) at −0.80 eV. It stays above half of that from −0.97 to −0.43 eV. Within 1.5 eV of the Fermi level it is lowest (0.20) at −1.35 eV."]}, "run_times": {"this_property": ["Our DFT code, r²SCAN single point with density of states (3 atoms, 11×11×11 k-mesh, 19×19×19 k-mesh for the density of states): 32 s on 4 vCPUs (AMD EPYC)."]}}